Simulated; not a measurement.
{"formula": "BaCdSbF", "space_group": "P4/nmm", "property": "dielectric response", "method": {"name": "r²SCAN perturbation theory for the field, and r²SCAN+rVV10 finite displacements for the vibrations, at 0 K", "program": "dft", "known_error": "In our tests against measurements, in r²SCAN, electronic permittivities of main-group and closed-shell compounds were typically 4% too high (65 crystals), and static ones under 20 were 4% off (85, mostly measured at room temperature)."}, "notes": ["In our tests on crystals that have gaps under 1.5 eV and no Pb or Bi, the electronic permittivity was up to 40% off.", "The indices and the reflectance, at normal incidence, hold well below the gap and above the vibrations, and the polarisability is by Clausius and Mossotti's relation. A single permittivity is a mean over directions, and the single index and the reflectance follow from the mean electronic permittivity. The principal indices are listed lowest first, and the birefringence is their spread.", "Tensors have x along a and y in the plane of a and b, and a Born tensor is that of the atom at its site's listed position, with a row for each direction of the field.", "The listed frequencies are harmonic, at Γ and transverse, with each degenerate set given once. Stability away from Γ wasn't calculated.", "The values leave out spin–orbit coupling.", "The remaining notes are on the crystal's structure and ground state.", "Without spin–orbit coupling, a narrow gap in r²SCAN+rVV10 of a compound of Sb, Te, Hg or Tl can be too wide as well as too narrow.", "With spin–orbit coupling a gap in r²SCAN+rVV10 is usually too narrow, so it needn't be nearer the real one than the gap without."], "caution": "Some of these results are doubtful; see the notes after them.", "structure": {"origin_choice": 2, "cell": {"a": 4.595, "c": 9.659}, "sites": [["Ba", "2c", 0.25, 0.25, 0.3601], ["Cd", "2a", 0.75, 0.25, 0], ["Sb", "2c", 0.25, 0.25, 0.8126], ["F", "2b", 0.75, 0.25, 0.5]], "relaxed_in": "r²SCAN+rVV10", "starting_structure": "a measured one from the Crystallography Open Database"}, "values": {"static_permittivity": 17.4, "electronic_permittivity": 8.01, "ionic_permittivity": 9.38, "refractive_index": 2.83, "principal_refractive_indices": [2.352, 3.042, 3.042], "birefringence": 0.69, "reflectance_below_the_gap": 0.228, "electronic_polarisability_Å3_per_formula_unit": 17.1, "static_permittivity_tensor": [[17.8, 0, 0], [0, 17.8, 0], [0, 0, 16.5]], "electronic_permittivity_tensor": [[9.26, 0, 0], [0, 9.26, 0], [0, 0, 5.53]], "born_charges_e": [{"site": "Ba", "mean": 3.16, "tensor": [[2.86, 0, 0], [0, 2.86, 0], [0, 0, 3.77]]}, {"site": "Cd", "mean": 1.68, "tensor": [[2.22, 0, 0], [0, 2.22, 0], [0, 0, 0.6]]}, {"site": "Sb", "mean": -2.79, "tensor": [[-3.39, 0, 0], [0, -3.39, 0], [0, 0, -1.6]]}, {"site": "F", "mean": -2.05, "tensor": [[-1.69, 0, 0], [0, -1.69, 0], [0, 0, -2.78]]}], "infrared_active_frequencies_cm-1": [60, 65, 111, 151, 199, 235], "permittivity_that_each_adds": [0.0, 1.78, 4.22, 0.77, 1.51, 1.1], "other_optical_frequencies_cm-1": [53, 88, 93, 109, 132, 135, 199, 224], "highest_polar_longitudinal_frequency_cm-1": 309}, "ground_state": {"method": "r²SCAN+rVV10", "program": "dft", "energy_above_hull_meV_per_atom": 0, "magnetic_order": "none"}, "notes_on_the_results": {"notes": ["The least direct gap is only 0.56 eV in r²SCAN+rVV10, whose gaps are usually too narrow, so the electronic permittivity and the figures that grow with it may be too large. In our tests r²SCAN's ε∞ was 7% above measurement in GaAs, but 29% in Cu₂O, whose band edge has d states.", "Of the 9.38 that the ions add to the mean permittivity, 4.22 comes from the vibration at 111 cm⁻¹ (kinetic energy 65% Sb and 29% Cd), 1.78 from that at 65 cm⁻¹ (59% Ba, 25% Sb and 15% Cd) and 1.51 from that at 199 cm⁻¹ (89% F and 11% Ba). The polar vibrations' mean frequency, weighted by what each adds and taken over inverse squares, is 104 cm⁻¹.", "The lowest optical vibration's kinetic energy is 56% Sb, 33% Cd and 11% Ba, and the highest one's 84% F.", "The structure's symmetry forbids piezoelectricity."]}, "run_times": {"this_property": ["r²SCAN+rVV10 finite-difference Γ-point phonons with their ground state (8 atoms, 192 k-points): 42 s on 16 vCPUs (AMD EPYC).", "r²SCAN DFPT permittivity and Born charges with their ground state (8 atoms, 192 k-points, further k-points of its own for the field's response): 63 s on 4 vCPUs (Intel Xeon 6975P-C).", "Together these used 15 vCPU-minutes."]}}